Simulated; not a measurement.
{"formula": "Pd2Ag5", "space_group": "C2/c", "property": "Bader charges", "method": {"name": "r²SCAN, with Bader's analysis of the density", "program": "our DFT code", "known_error": "In our tests on over 100 crystals, our DFT code's and VASP's mean charges of an element differed by 0.01 e in the median, and by about 0.3 e at most, in perchlorates, where our DFT code's match a calculation with all the electrons."}, "notes": ["A Bader charge is not an oxidation state: in a salt it's usually smaller, and in an alloy it also counts how the atoms share the space.", "Our own script averages the atoms' charges, and gives any maximum of the density on a bond between two like atoms of a non-metal or metalloid to those atoms.", "Electrons between the atoms, as in an electride, count as an atom's unless the density has a maximum there."], "values": {"mean_charges_e": {"Pd": -0.19, "Ag": 0.07}, "mean_basin_volumes_Å3": {"Pd": 17.0, "Ag": 16.3}}, "structure": {"cell": {"a": 12.715, "b": 4.934, "c": 7.388, "beta": 92.62}, "sites": [["Pd", "8f", 0.071, 0.1683, 0.1076], ["Ag", "4e", 0, 0.6719, 0.25], ["Ag", "8f", 0.1402, 0.3305, 0.4633], ["Ag", "8f", 0.2143, 0.1648, 0.8222]], "relaxed_in": "r²SCAN", "starting_structure": "a calculated one from the Alexandria database"}, "ground_state": {"method": "r²SCAN", "program": "our DFT code", "energy_above_hull_meV_per_atom": 13, "magnetic_order": "none"}, "notes_on_the_results": {"notes": ["The remaining notes are on the crystal's structure and ground state.", "Another structure of this formula, one from Alexandria in space group C2/m, lies 12 meV per atom below the crystal."]}, "run_times": {"this_property": ["Our DFT code, r²SCAN single point with Bader charges (14 atoms, 384 k-points): 31 s on 16 vCPUs (Intel Xeon)."]}}